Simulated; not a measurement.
{"formula": "MgHgCd2S4", "space_group": "I-42m", "property": "point defect", "of": {"defect": "Mg vacancy"}, "method": {"name": "DD-RSH-CAM supercell at one k-point, with the atoms held where r²SCAN+rVV10 left them after a search in PBEsol, and corrected for its size", "program": "VASP 6.6.1, with our DFT code for the band gap and the permittivities, and pydefect 0.10.1 for the correction", "known_error": "This sort of defect wasn't checked systematically, but donors' levels deeper than 0.1 eV were 0.4 eV from measured ones on average, and anion vacancies' 0.2 eV."}, "notes": ["Charges from +4 to −2 were calculated, in a supercell of 48 atoms whose images lie 10.9 Å apart. There, at one mean-value k-point, away from Γ, VASP relaxed 40 defect structures with PBEsol, and then, with r²SCAN+rVV10, the best at each charge that the defect held. A relaxation stops, often at its first step in the second functional, once it is predicted to gain under 4 meV more in the first or 8 meV in the second, and that gain is counted. One that runs out of steps may have up to 50 meV left. The size correction (after Kumagai and Oba) uses a static permittivity of 9.7 to 10.7 by axis.", "At a charge of 0 or above, the vacancy's holes can bond the anions around it in many ways. So further starting structures brought those anions together, or moved one towards the empty site. The most promising new structures, if any, were also relaxed in r²SCAN+rVV10, and count where it finds them clearly lower. A still lower one isn't ruled out.", "Only the nearest neighbours are listed, so longer bonds may be left out.", "The remaining notes are on the crystal's structure and ground state.", "The gap in r²SCAN+rVV10 is typically 20 to 30% too narrow, by our tests."], "caution": "Some of these results are doubtful; see the notes after them.", "structure": {"cell": {"a": 5.8, "c": 11.644}, "sites": [["Mg", "2a", 0, 0, 0], ["Hg", "2b", 0, 0, 0.5], ["Cd", "4d", 0, 0.5, 0.25], ["S", "8i", 0.2409, 0.2409, 0.1227]], "relaxed_in": "r²SCAN+rVV10", "starting_structure": "a calculated one from the Alexandria database"}, "values": {"host_band_gap_eV": 2.79, "stable_charges": [4, 2, 0, -2], "transition_levels": [{"charges": "+4/+2", "above_valence_band_eV": 0.65, "below_conduction_band_eV": 2.14}, {"charges": "+2/0", "above_valence_band_eV": 1.24, "below_conduction_band_eV": 1.55}, {"charges": "0/-2", "above_valence_band_eV": 1.74, "below_conduction_band_eV": 1.06}]}, "ground_state": {"method": "r²SCAN+rVV10", "program": "our DFT code", "energy_above_hull_meV_per_atom": 29, "magnetic_order": "none"}, "notes_on_the_results": {"notes": ["VASP then ran DD-RSH-CAM on eight of the defect's structures and on the perfect cell, with the atoms held. Those are the states that were stable in r²SCAN or might become so, and the hybrid hasn't tested any other charge. The valence-band top is the perfect cell's highest level, moved by r²SCAN's step from its k-point to the true top, and the gap of 2.8 eV is DD-RSH-CAM's by our DFT code. These values leave out spin–orbit coupling, which hardly changes the ground state's gap. DD-RSH-CAM's share of exact exchange falls from 100% at short range to 18% at long range, which is the inverse of the crystal's electronic permittivity, and is half way between at 0.4 Å.", "As the Fermi level rises through the gap, the defect's charge goes from +4 to +2, then 0, then −2. (+4/+2) lies 0.65 eV above the valence-band top and 2.14 eV below the conduction-band bottom. It takes more than one electron at once (negative U), and there the charge +3 lies 0.16 eV higher. (+2/0) lies 1.24 eV above the valence-band top and 1.55 eV below the conduction-band bottom. It takes more than one electron at once (negative U), and there the charge +1 lies 0.39 eV higher. (0/−2) lies 1.74 eV above the valence-band top and 1.06 eV below the conduction-band bottom. It takes more than one electron at once (negative U), and there the charge −1 lies 0.47 eV higher.", "Counting from the valence-band top, the study from r²SCAN+rVV10's energies, in HSE06's gap of 2.2 eV, has (+4/+2) at 0.10 eV; (+2/0) at 0.73 eV; (0/−2) at 1.21 eV. That puts (+4/+2) 2.11 eV, (+2/0) 1.49 eV and (0/−2) 1.00 eV below HSE06's conduction-band bottom.", "At a charge of −2, its 4 nearest S (at first 2.44 Å away) move about 0.15 Å inwards. At a charge of 0, one S atom nearby moves 1.0 Å towards the site, and then has 1 S at 2.10 Å and 1 Cd at 2.55 Å, while one other S atom moves 0.9 Å. At a charge of +2, its 4 nearest S (at first 2.44 Å away) move about 0.55 Å inwards, and 4 atoms have between them formed 2 S–S bonds of 2.10 Å. At a charge of +4, one S atom nearby moves 2.1 Å, into the empty site, and then has 2 S at 1.99 to 2.11 Å, while one other S atom moves 1.9 Å towards the site, and 4 atoms have between them formed 3 S–S bonds of 1.99 to 2.11 Å.", "At a charge of +1, DD-RSH-CAM leaves a force of 0.9 eV/Å, net of any in the perfect cell, on an atom of a localised state that misses being stable by 0.39 eV, so that state might gain up to some tenths of an eV by relaxing."]}, "run_times": {"this_property": ["Our DFT code, r²SCAN DFPT permittivity and Born charges with their ground state (8 atoms, 75 k-points, further k-points of its own for the field's response): 18 s on 16 vCPUs (Intel Xeon).", "Our DFT code, RPA@r²SCAN dielectric matrix at one q-point with its ground state (8 atoms, 4 k-points, 817 empty bands, 150 eV screening cutoff): 18 s on 16 vCPUs (AMD EPYC).", "Our DFT code, DD-RSH-CAM single point (8 atoms, 75 k-points): 28 s on 16 vCPUs (AMD EPYC).", "Our DFT code, r²SCAN single point, 2 runs (8 atoms): 6 s (75 k-points) and 14 s (200 k-points) on 4 vCPUs (Intel Xeon 6975P-C).", "Our DFT code, r²SCAN single point with band energies, 3 runs (8 atoms): from 8 s (75 k-points, bands at 3 k-points) to 12 s (75 k-points, bands at 49 k-points) on 4 vCPUs, summing to 30 s.", "Our DFT code, HSE06 single point (8 atoms, 75 k-points): 26 s on 16 vCPUs (AMD EPYC).", "Our DFT code, r²SCAN DFPT Γ-point phonons, permittivity and Born charges with their ground state (8 atoms, 75 k-points, further k-points of its own for the field's response): 33 s on 16 vCPUs (AMD EPYC).", "pydefect, finite-size charge corrections, 51 runs: 2 to 6 s each on 4 vCPUs (AMD EPYC), summing to 2.5 min.", "Its runs, timed or not, include those on the perfect crystal, and the semilocal search for the defect's structures."]}}